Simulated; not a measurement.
{"formula": "KCdB3O6", "space_group": "C2/c", "property": "band gap under pressure", "method": {"name": "r²SCAN, from cells of slightly less and more volume with the shape and atoms relaxed, at 0 K", "program": "dft", "known_error": "In our tests of r²SCAN on nine mostly stiff crystals without moments, the gap's dE/d ln V was on average 1.0 eV from the measured one and its dE/dP 7 meV per GPa, though a soft crystal's error per GPa can be many times that."}, "notes": ["The remaining notes are on the crystal's structure and ground state.", "The gap in r²SCAN is typically 20 to 30% too narrow, by our tests."], "values": {"gap_slope_with_pressure_meV_per_GPa": 69.4, "gap_slope_with_log_volume_eV": -2.8, "least_direct_gap_slope_with_log_volume_eV": -3.19, "hydrostatic_bulk_modulus_GPa": 40.4}, "structure": {"cell": {"a": 7.203, "b": 13.276, "c": 12.466, "beta": 106.78}, "sites": [["K", "8f", 0.0767, 0.2427, 0.1314], ["Cd", "8f", 0.0523, 0.426, 0.6226], ["B", "8f", 0.1233, 0.1928, 0.6262], ["B", "8f", 0.1562, 0.0789, 0.9118], ["B", "8f", 0.1717, 0.0113, 0.6561], ["O", "8f", 0.0294, 0.0018, 0.3799], ["O", "8f", 0.0774, 0.1752, 0.9119], ["O", "8f", 0.1521, 0.4333, 0.0615], ["O", "8f", 0.1999, 0.2833, 0.6277], ["O", "8f", 0.2105, 0.432, 0.8166], ["O", "8f", 0.2431, 0.1094, 0.6631]], "relaxed_in": "r²SCAN", "starting_structure": "a measured one from the Crystallography Open Database"}, "ground_state": {"method": "r²SCAN", "program": "dft", "energy_above_hull_meV_per_atom": 15, "band_gap_eV": 4.4, "magnetic_order": "none"}, "notes_on_the_results": {"notes": ["With 2% less and more volume (steps of 0.02 in ln V), and the shape and atoms relaxed, the pressure changes by +0.85 and −0.77 GPa, which is a bulk modulus of 40.4 GPa. Each 1% of volume changes a by 0.25%, b by 0.13% and c by 0.69%, and the angles too.", "The r²SCAN gap changes by +56 meV when squeezed and by −56 meV when stretched, so dE/d ln V is −2.80 eV and dE/dP is 69.4 meV per GPa.", "The least direct gap changes by +65 meV when squeezed and by −63 meV when stretched, so its dE/d ln V is −3.19 eV and its dE/dP is 79.0 meV per GPa."]}, "run_times": {"this_property": ["r²SCAN relaxation in a fixed cell, 9 runs (44 atoms, 75 k-points): from 23 s (3 steps) to 43 s (5 steps) on 16 vCPUs (AMD EPYC), summing to 5.3 min.", "r²SCAN single point with band energies, 3 runs (44 atoms, 24 k-points): from 13 s (bands at 44 k-points) to 28 s (bands at 51 k-points) on 16 vCPUs, summing to 65 s.", "Together these used 1.7 vCPU-hours."]}}